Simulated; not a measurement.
{"formula": "BaFeO3", "space_group": "Cmcm", "property": "phonon spectrum", "method": {"name": "harmonic phonons by finite displacements in r²SCAN+U", "program": "Our DFT code for the forces and phonopy 4.13 for the interpolation, with our own scripts for the force constants and sums", "known_error": "In our tests of r²SCAN, 11 of 136 crystals with a measured structure had an imaginary mode, and in 7 crystals whose lowest mode was at 20i to 73i cm⁻¹, VASP's lay within 9 cm⁻¹ of it."}, "notes": ["The force constants are from frozen waves at 8 distinct wavevectors, on a superlattice that is at least 9 Å across.", "Its magnetic state has less symmetry than its space group, as has any distortion that comes with it, which can split modes, and where it makes two kinds of one named point, the softer is listed.", "The LO–TO splitting is from Born charges and ε∞ found by perturbation theory in our DFT code with PBEsol+U, on the crystal as relaxed in PBEsol+U, with a U of 3.5 eV on Fe, so the longitudinal modes and the highest frequency are less sure than the rest.", "The optical frequencies at Γ are without the shift of the longitudinal modes.", "The zone's boundary is listed only where a wave doubles the cell.", "The dispersion's lines are in the reciprocal axes of the conventional cell, and run from Γ up to the wave that doubles the primitive cell. A point with * is interpolated, which is least sure for the lowest branches, and can make a real mode imaginary. At ζ = 0 the longitudinal modes have their shift for that direction. On a superlattice under 10 Å across, a low mode with * can be off by half or more, as one was in our test of HfVGe. The moments make some equivalent directions unlike. Each line is only one of those, and its indices don't say which.", "A negative frequency is an imaginary one.", "Wavevectors q are in the reciprocal axes of the conventional cell. After ≡ comes the shortest equivalent one.", "The remaining notes are on the crystal's structure and ground state.", "In our tests on oxides, the gap in r²SCAN with a U missed measured ones by 0.5 eV on average, and was about as often too wide as too narrow.", "r²SCAN+U can choose the wrong magnetic order, or give one to a crystal that really has none.", "With a U, an order of the d orbitals can distort a crystal far more than it really does."], "caution": "Some of these results are doubtful; see the notes after them.", "values": {"has_imaginary_modes": true, "most_imaginary_frequency_cm-1": -483, "most_imaginary_at": "Γ", "highest_frequency_cm-1": 684, "optical_frequencies_at_gamma_cm-1": [-483, 26, 71, 112, 116, 138, 140, 162, 256, 272, 306, 307, 365, 412, 414, 418, 426, 426, 427, 430, 468, 534, 537, 609, 612, 660, 661], "highest_longitudinal_frequency_at_gamma_cm-1": 678, "frequencies_at_zone_boundary_cm-1": {"q = (1, 0, 0) ≡ (0, 1, 0)": [-474, -25, 42, 56, 76, 85, 98, 143, 152, 169, 192, 257, 274, 309, 322, 396, 402, 416, 417, 427, 427, 432, 436, 461, 533, 564, 609, 617, 658, 684], "q = (1/2, 1/2, 0)": [-468, -25, 46, 53, 83, 84, 98, 146, 149, 168, 195, 259, 273, 328, 338, 380, 416, 423, 425, 427, 435, 439, 454, 461, 532, 546, 608, 632, 656, 674], "q = (1, 0, 1/2) ≡ (0, 1, 1/2)": [-160, -160, 54, 54, 86, 86, 111, 111, 179, 179, 184, 184, 269, 269, 310, 310, 399, 399, 433, 433, 464, 464, 535, 535, 568, 568, 582, 582, 622, 622], "q = (0, 0, 1/2)": [-158, -158, 67, 67, 79, 79, 82, 82, 163, 163, 180, 180, 254, 254, 318, 318, 398, 398, 426, 426, 443, 443, 535, 535, 554, 554, 596, 596, 649, 649], "q = (1/2, 1/2, 1/2)": [-122, -122, 52, 52, 88, 88, 115, 115, 169, 169, 194, 194, 280, 280, 312, 312, 418, 418, 430, 430, 454, 454, 547, 547, 573, 573, 583, 583, 608, 608]}, "dispersion_cm-1": {"(ζ, 0, 0)": {"ζ = 0": [-483, 0, 0, 0, 26, 71, 112, 116, 140, 162, 210, 256, 272, 306, 309, 365, 412, 414, 425, 426, 426, 427, 430, 468, 534, 537, 612, 660, 661, 668], "ζ = 1/2*": [-468, -24, 44, 55, 73, 96, 105, 135, 148, 173, 195, 259, 273, 329, 342, 374, 416, 425, 426, 427, 435, 437, 450, 464, 532, 540, 619, 637, 655, 666], "ζ = 1": [-474, -25, 42, 56, 76, 85, 98, 143, 152, 169, 192, 257, 274, 309, 322, 396, 402, 416, 417, 427, 427, 432, 436, 461, 533, 564, 609, 617, 658, 684]}, "(0, ζ, 0)": {"ζ = 0": [-483, 0, 0, 0, 26, 71, 112, 116, 138, 162, 213, 256, 272, 306, 307, 365, 412, 414, 418, 426, 426, 427, 430, 469, 534, 537, 609, 648, 661, 678], "ζ = 1/2*": [-479, -14, 31, 44, 65, 88, 102, 111, 140, 179, 199, 256, 273, 307, 315, 380, 406, 415, 419, 425, 429, 431, 432, 464, 533, 548, 609, 634, 659, 682], "ζ = 1": [-474, -25, 42, 56, 76, 85, 98, 143, 152, 169, 192, 257, 274, 309, 322, 396, 402, 416, 417, 427, 427, 432, 436, 461, 533, 564, 609, 617, 658, 684]}, "(0, 0, ζ)": {"ζ = 0": [-483, 0, 0, 0, 71, 83, 112, 116, 138, 140, 162, 256, 275, 306, 307, 365, 412, 416, 418, 426, 427, 430, 468, 534, 537, 599, 609, 612, 660, 661], "ζ = 1/4*": [-387, -22, 16, 55, 71, 103, 109, 131, 141, 162, 181, 200, 230, 289, 292, 394, 405, 406, 418, 428, 430, 439, 474, 538, 556, 589, 598, 605, 651, 657], "ζ = 1/2": [-158, -158, 67, 67, 79, 79, 82, 82, 163, 163, 180, 180, 254, 254, 318, 318, 398, 398, 426, 426, 443, 443, 535, 535, 554, 554, 596, 596, 649, 649]}}, "density_of_states": {"bin_width_cm-1": 40, "percent_of_modes": [1, 9, 10, 7, 5, 4, 5, 4, 2, 3, 16, 6, 2, 7, 4, 7, 4, 0], "percent_imaginary": 4.2}, "mean_frequency_cm-1": null, "zero_point_energy_meV_per_atom": null, "vibrational_entropy_J_per_K_mol_atoms": null, "isochoric_heat_capacity_J_per_K_mol_atoms": null}, "structure": {"cell": {"a": 5.633, "b": 9.917, "c": 4.827}, "sites": [["Ba", "4c", 0, 0.3321, 0.25], ["Fe", "4a", 0, 0, 0], ["O", "4c", 0, 0.8502, 0.25], ["O", "8g", 0.2197, 0.0736, 0.25]], "relaxed_in": "r²SCAN+U (U = 2.5 eV on Fe)", "starting_structure": "a guess, made by putting other elements into another crystal's structure, and relaxing or resizing it with learned potentials"}, "ground_state": {"method": "r²SCAN+U", "program": "our DFT code", "energy_above_hull_meV_per_atom": 88, "magnetic_order": "antiferromagnetic"}, "notes_on_the_results": {"notes": ["There are imaginary modes at 8 of the 8 wavevectors that were calculated. The lowest calculated mode is 483i cm⁻¹ at Γ. It has 100% of its kinetic energy on O, and moves the atoms mostly along c. O moves furthest. So the crystal, as calculated, would distort at 0 K.", "The sums over the modes don't count as values, since they need every mode to be real. With every imaginary mode, which is 4.2% of all, taken as a real one of the same size, the sums over the zone give a mean frequency of 335 cm⁻¹, a zero-point energy of 62.3 meV per atom, and at 298 K an entropy of 22.6 and a heat capacity of 19.4 J/(K·mol of atoms).", "In a magnet with a gap, an imaginary mode of over half the spectrum's highest frequency may mean that the electrons' calculated state is itself unstable, or nearly so, to another order of charges or orbitals. Its size may then be far off, and it needn't show that the real crystal distorts.", "The forces are those of its calculated antiferromagnetic order at 0 K.", "Its d or f orbitals are ordered, and how its modes split depends on which of their states the search found.", "The remaining notes are on the crystal's structure and ground state.", "The crystal's relaxation began in space group P6_3/mmc with 10 atoms in the primitive cell, and didn't keep that symmetry.", "The crystal lies 88 meV per atom above another structure of this formula, in space group R3m.", "Against the structure on which the magnetic orders were first compared, the lowest one's relaxation shifts atoms by up to 0.04 Å."]}, "run_times": {"this_property": ["Our DFT code, r²SCAN+U single point, 88 runs (spin-polarised): from 22 s (20 atoms, 120 k-points) to 3.5 min (40 atoms, 60 k-points) on 16 vCPUs, summing to 98 min.", "Our DFT code, PBEsol+U single point, 4 runs (20 atoms, spin-polarised): from 8 s to 21 s (both of those: 36 k-points) on 4 vCPUs (Intel Xeon), summing to 47 s.", "Our DFT code, PBEsol+U single point (20 atoms, 192 k-points, spin-polarised): 17 s on 16 vCPUs (Intel Xeon).", "Our DFT code, PBEsol+U search for the lowest filling of the orbitals, 2 runs (20 atoms, 12 k-points, spin-polarised, light settings): 7 to 95 s each on 4 vCPUs (Intel Xeon).", "Our DFT code, PBEsol+U relaxation, 2 runs (20 atoms, spin-polarised): 15 s (144 k-points, 2 steps) and 23 s (72 k-points, 9 steps) on 16 vCPUs (AMD EPYC).", "Our DFT code, PBEsol+U single point with band energies, 3 runs (20 atoms, 144 k-points, spin-polarised): from 8 s (bands at 10 k-points) to 20 s (bands at 161 k-points) on 16 vCPUs (AMD EPYC), summing to 41 s.", "Our DFT code, PBEsol+U DFPT permittivity and Born charges with their ground state (20 atoms, 100 k-points, further k-points of its own for the field's response, spin-polarised): 1.8 min on 16 vCPUs (AMD EPYC).", "phonopy, phonon spectrum and thermal properties from given force constants (10 atoms): 3 s on 4 vCPUs (Intel Xeon).", "phonopy, phonon density of states from given force constants (10 atoms): 3 s on 4 vCPUs (Intel Xeon).", "phonopy, phonon dispersion from given force constants (10 atoms): 2 s on 4 vCPUs (Intel Xeon).", "Together these used 27 vCPU-hours."]}}